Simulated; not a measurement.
{"formula": "Sr2ICl3", "space_group": "Amm2", "property": "refractive index and optical absorption", "method": {"name": "r²SCAN+rVV10 by independent particles, moved to HSE06's gap, without excitons, local fields, phonons or spin–orbit coupling", "program": "dft", "known_error": "In our tests on 54 crystals with direct gaps over 1.2 eV, it missed the refractive index measured below the gap by 3% on average, while Abbe numbers were about a quarter too high, and absorption near the edge was often only half the measured."}, "notes": ["If p, d or f levels of I form a band edge, spin–orbit coupling mixes them, which can shrink the spread between polarisations.", "The onsets rest on HSE06's gap, which is too narrow in such halides, and leave out excitons, which lower a real edge and so take back part of that error. In our tests on five, that gap lay from 1.5 eV under the measured edge of absorption to 0.3 above it.", "The remaining notes are on the crystal's structure and ground state.", "The gap of a halide in r²SCAN+rVV10 is typically 25 to 35% too narrow, by our tests.", "With spin–orbit coupling a gap in r²SCAN+rVV10 is usually too narrow, so it needn't be nearer the real one than the gap without."], "caution": "Some of these results are doubtful; see the notes after them.", "values": {"refractive_index_at_long_wavelengths": 1.69, "electronic_permittivity": 2.87, "refractive_index_at_589_nm": 1.72, "refractive_index_at_589_nm_by_polarisation": {"along a": 1.73, "along b": 1.69, "along c": 1.74}, "birefringence_at_long_wavelengths": 0.047, "birefringence_at_589_nm": 0.052, "abbe_number": 35, "onset_of_direct_absorption_at_1_per_μm_eV": 5.49, "onset_above_band_gap_eV": 0.18, "onset_of_direct_absorption_at_10_per_μm_eV": 6.05, "direct_absorption_at_589_nm_per_μm": 0, "efficiency_of_an_ideal_solar_cell_0.5_μm_thick_by_direct_absorption_percent": 0.0}, "structure": {"cell": {"a": 4.571, "b": 9.265, "c": 10.232}, "sites": [["Sr", "2a", 0, 0, 0], ["Sr", "2b", 0.5, 0, 0.4558], ["I", "2a", 0, 0, 0.6822], ["Cl", "2a", 0, 0, 0.2827], ["Cl", "4e", 0.5, 0.1927, 0.99]], "relaxed_in": "r²SCAN+rVV10", "starting_structure": "a calculated one from the Alexandria database"}, "ground_state": {"method": "r²SCAN+rVV10", "program": "dft", "energy_above_hull_meV_per_atom": 94, "magnetic_order": "none"}, "notes_on_the_results": {"notes": ["Every transition is moved up by 0.59 eV, which makes the least direct gap 5.31 eV, as in HSE06. That is also its band gap.", "The transition across r²SCAN+rVV10's least direct gap, at Γ, is allowed: its Kane energy 2|p|²/m is 1.01 eV, as a mean over polarisations (0.00 along a, 3.0 along b and 0.00 along c).", "Some polarisation reaches 1 per μm at 5.35 eV, and at 5.94 eV all of them do, a spread of 0.59 eV. By axis, it is first reached at 5.73 eV along a, 5.35 eV along b and 5.94 eV along c.", "Up to 12 eV, the mean ε₂, smoothed by 0.1 eV, has peaks of 1.6 at 6.4 eV and 4.6 at 9.0 eV.", "Spin–orbit coupling, which is left out, narrows the least direct gap by 0.27 eV, and may move the onsets by as much."]}, "run_times": {"this_property": ["HSE06 single point with band energies (6 atoms, 36 k-points, bands at 4 k-points): 13 s on 16 vCPUs (Intel Xeon).", "r²SCAN+rVV10 single point with independent-particle optics (6 atoms, 72 k-points, 36-point k-mesh for the optics, 77 bands, k·p interpolation between the k-points): 64 s on 4 vCPUs (Intel Xeon).", "r²SCAN+rVV10 single point with independent-particle optics (6 atoms, 72 k-points, 1 k-point for the optics, 31 empty bands): 28 s on 4 vCPUs (Intel Xeon).", "Together these used 9.6 vCPU-minutes."]}}